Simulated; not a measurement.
{"formula": "ZrSnSe3", "space_group": "Pnma", "property": "orbital make-up of the electronic states", "method": {"name": "r²SCAN+rVV10, with Löwdin's projections of the states", "program": "our DFT code", "known_error": "In our tests on 61 crystals, our DFT code and VASP agreed within 0.05 eV on a centre and 1 point on a share nine times in ten, but another choice of orbitals often changes a share by 10 to 60% of itself, and typically moves a centre by 0.1 eV, or by 0.3 for an early metal's d and 0.7 for a metal's p."}, "notes": ["Our DFT code projects the states on free atoms' orbitals, made orthogonal by Löwdin's method, and our own script averages over energy, so counts and shares are approximate.", "A shell's centre is the mean energy of the middle 80% of its filled states, over all its element's atoms, and its marks are the means around their 10% and 90% points. Its count includes its share of the bonds, so a formally empty shell has one too.", "Energies are from the valence-band top, and states are counted down to −17 eV. A shell may have gaps between its marks, so its centre is a mean and needn't be a level. Weight in a distant band can pull a mark far out, and the centre too.", "The shares of the highest filled and the lowest empty state are means over any states that are degenerate with them. Those within 0.3 eV can differ, since a flatter band nearby can outweigh that state.", "The rest of the states lies in shells that aren't named, such as most elements' outer s, or in no orbital, as between the atoms. Most metals' empty p shells aren't projected on, so their neighbours' counts and shares take in part of that weight.", "These states are calculated without spin–orbit coupling, which would split Se 4p and Sn 5p."], "caution": "The crystal's structure or ground state is in some doubt; see the notes after the results.", "structure": {"cell": {"a": 9.707, "b": 3.859, "c": 14.479}, "sites": [["Zr", "4c", 0.159, 0.25, 0.049], ["Sn", "4c", 0.0509, 0.25, 0.6657], ["Se", "4c", 0.0148, 0.25, 0.8898], ["Se", "4c", 0.1705, 0.25, 0.4885], ["Se", "4c", 0.2673, 0.25, 0.2187]], "relaxed_in": "r²SCAN+rVV10", "starting_structure": "a calculated one from the Alexandria database"}, "values": {"filled_shells": {"Zr 4d": {"electrons_per_atom": 2.6, "centre_eV": null, "lower_mark_eV": null, "upper_mark_eV": -1.3}, "Sn 5s": {"electrons_per_atom": 1.8, "centre_eV": -5.51, "lower_mark_eV": -8.8, "upper_mark_eV": -0.9}, "Sn 5p": {"electrons_per_atom": 1.8, "centre_eV": null, "lower_mark_eV": null, "upper_mark_eV": -1.0}, "Se 4p": {"electrons_per_atom": 4.5, "centre_eV": -2.58, "lower_mark_eV": -4.6, "upper_mark_eV": -1.0}}, "shares_within_0.3_eV_of_the_valence_band_top_percent": {"Se 4p": 71, "Sn 5s": 14, "Sn 5p": 8, "Zr 4d": 6, "the rest": 2}, "shares_within_0.3_eV_of_the_conduction_band_bottom_percent": {"Zr 4d": 75, "Se 4p": 15, "Sn 5p": 3, "the rest": 7}, "shares_of_the_highest_filled_state_percent": {"Se 4p": 68, "Sn 5s": 18, "Sn 5p": 8, "Zr 4d": 5, "the rest": 2}, "shares_of_the_lowest_empty_state_percent": {"Zr 4d": 77, "Se 4p": 14, "Sn 5p": 2, "the rest": 7}}, "ground_state": {"method": "r²SCAN+rVV10", "program": "our DFT code", "energy_above_hull_meV_per_atom": 0, "magnetic_order": "none"}, "notes_on_the_results": {"notes": ["Part of Zr 4d lies far down, among the s bands, which pull its lower mark down to −9.3 eV, and can pull its centre too, which comes out at −3.17 eV, so neither is given as a value.", "Part of Sn 5p lies far down, among the s bands, which pull its lower mark down to −12.2 eV, and can pull its centre too, which comes out at −3.71 eV, so neither is given as a value.", "The remaining notes are on the crystal's structure and ground state.", "At its size, the gap in r²SCAN+rVV10 is typically 20 to 40% too narrow, by our tests, and can be under half the real one."]}, "run_times": {"this_property": ["Our DFT code, r²SCAN+rVV10 single point with density of states (20 atoms, 72 k-points, 336-point k-mesh for the density of states): 85 s on 16 vCPUs (AMD EPYC)."]}}